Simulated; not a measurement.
{"formula": "TlPbCoCl5", "space_group": "C2/c", "property": "refractive index and optical absorption", "method": {"name": "r²SCAN+U+rVV10 by independent particles, moved to HSE06's gap, without excitons, local fields, phonons or spin–orbit coupling", "program": "dft", "known_error": "We have no test on magnets, and in our tests on 54 other crystals with direct gaps over 1.2 eV, it missed the refractive index measured below the gap by 3% on average."}, "notes": ["In a magnet one shift for all transitions is crude, and those within an ion's own shell, which colour many such crystals, are missing. If p, d or f levels of Tl and Pb form a band edge, spin–orbit coupling mixes them, which can brighten a weak or forbidden transition, though not one that parity forbids.", "Spin–orbit coupling, which is left out, narrows the band gap by an estimated 0.16 eV, and may move the onsets by as much.", "The onsets share the error of HSE06's gap. In our tests on 44 magnetic insulators of 3d metals, HSE06 missed the measured gap, mostly an edge of absorption, by 0.7 eV on average, and was usually too wide.", "Coordinates of k are in the reciprocal axes of the conventional cell.", "The remaining notes are on the crystal's structure and ground state.", "In our tests on five chlorides and bromides, the gap in r²SCAN with a U was up to 1.5 eV too narrow.", "With spin–orbit coupling a gap in r²SCAN+U+rVV10 is usually too narrow, so it needn't be nearer the real one than the gap without.", "r²SCAN+U+rVV10 can choose the wrong magnetic order, or give one to a crystal that really has none."], "structure": {"cell": {"a": 8.898, "b": 12.265, "c": 9.636, "beta": 113.51}, "sites": [["Tl", "4e", 0, 0.3576, 0.25], ["Pb", "4a", 0, 0, 0], ["Co", "4e", 0, 0.6839, 0.25], ["Cl", "4e", 0, 0.1118, 0.25], ["Cl", "8f", 0.1291, 0.2113, 0.6361], ["Cl", "8f", 0.1689, 0.422, 0.9464]], "relaxed_in": "r²SCAN+U+rVV10 (U = 2.3 eV on Co)", "starting_structure": "a calculated one from the Alexandria database"}, "values": {"refractive_index_at_long_wavelengths": 1.89, "electronic_permittivity": 3.56, "refractive_index_at_589_nm": 1.94, "refractive_index_at_589_nm_by_polarisation": {"nearly perpendicular to the ab plane": 1.91, "at 3° from a": 1.93, "along b": 1.97}, "birefringence_at_long_wavelengths": 0.054, "birefringence_at_589_nm": 0.061, "abbe_number": 24, "onset_of_direct_absorption_at_1_per_μm_eV": 4.16, "onset_above_band_gap_eV": 0.04, "onset_of_direct_absorption_at_10_per_μm_eV": 4.27, "direct_absorption_at_589_nm_per_μm": 0, "efficiency_of_an_ideal_solar_cell_0.5_μm_thick_by_direct_absorption_percent": 0.0}, "ground_state": {"method": "r²SCAN+U+rVV10", "program": "dft", "energy_above_hull_meV_per_atom": 79, "magnetic_order": "antiferromagnetic"}, "notes_on_the_results": {"notes": ["Every transition is moved up by 0.89 eV, which makes the least direct gap 4.13 eV, as in HSE06. That is also its band gap, to within 0.02 eV.", "The transition across r²SCAN+U+rVV10's least direct gap, at a point near k = (0.21, 0.99, 0.07), is weak: its Kane energy 2|p|²/m is 0.03 eV, as a mean over polarisations. The first transition at that point whose mean Kane energy is 1 eV or more lies 1.41 eV higher.", "The polarisations' onsets lie close together: their spread, from where one reaches 1 per μm to where all do, is 0.05 eV.", "Up to 11 eV, the mean ε₂, smoothed by 0.1 eV, has peaks of 0.80 at 4.4 eV and 5.9 at 7.1 eV."]}, "run_times": {"this_property": ["HSE06 single point with band energies (16 atoms, 18 k-points, bands at 6 k-points, spin-polarised): 2.0 min on 16 vCPUs (Intel Xeon).", "r²SCAN+U+rVV10 single point with independent-particle optics (16 atoms, 84 k-points, 174 bands, k·p interpolation between the k-points, spin-polarised): 3.4 min on 16 vCPUs (Intel Xeon).", "r²SCAN+U+rVV10 single point with independent-particle optics (16 atoms, 84 k-points, 1 k-point for the optics, 46 empty bands, spin-polarised): 2.3 min on 16 vCPUs (Intel Xeon).", "Together these used 2.0 vCPU-hours."]}}